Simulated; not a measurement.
{"formula": "MgCd2Se2S", "space_group": "Cmc2_1", "property": "lattice thermal conductivity", "of": {"temperature_K": 300}, "method": {"name": "the phonons' Boltzmann equation with three-phonon, four-phonon and isotope scattering, and wave-like tunnelling between branches, on forces from r²SCAN+rVV10", "program": "The DFT code, phono3py 4.13 and FourPhonon 1.3, with our own scripts for the force constants", "known_error": "In our test of r²SCAN near 300 K on 44 crystals that are bonded in three dimensions, it lay typically 13% above single crystals' measured values and 50% above polycrystals', and one in ten was off by a factor of 2."}, "notes": ["Mg and Cd are ordered here on sites with like surroundings, over which a real sample may mix them at random. The conductivity is the ordered model's. Scattering by disorder is left out, so the disordered alloy's may be several times lower, above all where it mixes unlike masses.", "The conductivity is a mean over directions, for the perfect lattice as it is at 0 K, whether or not that survives to this temperature.", "The force constants were fitted to the forces in 118 randomly displaced supercells, with Born charges found by perturbation theory with r²SCAN.", "The strongest bonds set the cubic forces' share, which says little of a loosely held atom.", "The carriers' medians are weighted by the heat that each mode carries, and that of the free path needn't be the product of the other two. These medians follow whichever modes still carry the heat, so more scattering can raise them.", "Branches are counted from the lowest at each wavevector.", "The phonons' mesh has 810 wavevectors, and a listed mode's share of the heat is that of all its equivalent wavevectors together. The modes nearest Γ also stand for the longer waves that the mesh misses, so their shares, and those of the lowest frequencies, depend on the mesh. The four-phonon rates are sampled at random, so the lifetime and share of a mode that is scattered mostly that way can be far off.", "Tunnelling between branches is in the conductivity, and is left out of the shares of the heat and of the medians.", "The grains' walls are taken to scatter every phonon. The values by axis within one grain have the bulk crystal's tunnelling.", "Wavevectors q are in the reciprocal axes of the conventional cell.", "The remaining notes are on the crystal's structure and ground state.", "The gap in r²SCAN+rVV10 is typically 20 to 30% too narrow, by our tests."], "values": {"conductivity_W_per_m_K": 4.1, "conductivity_by_axis_W_per_m_K": {"a": 3.8, "b": 4.1, "c": 4.4}, "isotopically_pure_conductivity_W_per_m_K": 4.2, "conductivity_in_100_nm_grains_W_per_m_K": 2.0, "conductivity_by_axis_within_one_100_nm_grain_W_per_m_K": {"a": 1.8, "b": 2.0, "c": 2.2}, "frequency_below_which_heat_is_carried_in_100_nm_grains_cm-1": {"50%": 38, "90%": 115}, "percent_of_heat_by_the_lowest_three_branches_in_100_nm_grains": 55, "lattice_thermal_diffusivity_mm2_per_s": 2.8, "isochoric_heat_capacity_MJ_per_m3_K": 1.47, "heat_carriers": {"median_free_path_nm": 150, "median_speed_km_per_s": 1.7, "median_lifetime_ps": 76, "percent_of_heat_capacity_that_carries_half_the_heat": 0.46}, "frequency_below_which_heat_is_carried_cm-1": {"50%": 27, "90%": 66}, "percent_of_heat_by_frequency_cm-1": {"0 to 20": 27, "20 to 40": 48, "40 to 60": 13, "60 to 80": 5, "80 to 100": 2, "100 to 120": 1, "over 120": 4}, "percent_of_heat_by_branch": {"1": 26, "2": 28, "3": 23, "4": 4, "5": 2, "6": 2, "7 to 36": 15}, "modes_that_carry_the_most_heat": [{"branch": 3, "at": "q = (1/5, 0, 0)", "equivalent_wavevectors": 2, "frequency_cm-1": 21, "speed_km_per_s": 3.9, "lifetime_ps": 150, "percent_of_heat": 3.4}, {"branch": 3, "at": "q = (1/5, 1/9, 0)", "equivalent_wavevectors": 4, "frequency_cm-1": 29, "speed_km_per_s": 3.8, "lifetime_ps": 87, "percent_of_heat": 3.2}, {"branch": 3, "at": "q = (0, 1/9, 0)", "equivalent_wavevectors": 2, "frequency_cm-1": 20, "speed_km_per_s": 3.9, "lifetime_ps": 140, "percent_of_heat": 3.0}, {"branch": 3, "at": "q = (0, 1/9, 1/9)", "equivalent_wavevectors": 4, "frequency_cm-1": 29, "speed_km_per_s": 3.7, "lifetime_ps": 85, "percent_of_heat": 2.9}, {"branch": 3, "at": "q = (0, 0, 1/9)", "equivalent_wavevectors": 2, "frequency_cm-1": 24, "speed_km_per_s": 4.2, "lifetime_ps": 99, "percent_of_heat": 2.8}, {"branch": 3, "at": "q = (1/5, 0, 1/9)", "equivalent_wavevectors": 4, "frequency_cm-1": 30, "speed_km_per_s": 3.7, "lifetime_ps": 75, "percent_of_heat": 2.6}, {"branch": 3, "at": "q = (1/5, 1/9, 1/9)", "equivalent_wavevectors": 8, "frequency_cm-1": 36, "speed_km_per_s": 3.5, "lifetime_ps": 42, "percent_of_heat": 2.4}, {"branch": 2, "at": "q = (1/5, 1/9, 1/9)", "equivalent_wavevectors": 8, "frequency_cm-1": 17, "speed_km_per_s": 2.1, "lifetime_ps": 110, "percent_of_heat": 2.2}], "heat_capacity_weighted_anharmonic_linewidth_percent_of_frequency": 1.8, "cubic_forces_at_classical_thermal_displacements_percent_of_harmonic": 23, "four_phonon_percent_of_heat_carrying_phonons_scattering": 21, "tunnelling_percent_of_conductivity": 2}, "structure": {"cell": {"a": 12.679, "b": 7.286, "c": 6.844}, "sites": [["Mg", "4a", 0, 0.153, 0], ["Cd", "8b", 0.1608, 0.3266, 0.4818], ["Se", "8b", 0.1607, 0.327, 0.869], ["S", "4a", 0, 0.1538, 0.3571]], "relaxed_in": "r²SCAN+rVV10", "starting_structure": "a calculated one from the Alexandria database"}, "ground_state": {"method": "r²SCAN+rVV10", "program": "dft", "energy_above_hull_meV_per_atom": 42, "magnetic_order": "none"}, "notes_on_the_results": {"notes": ["The conductivity would be 28% higher without four-phonon scattering, and 1% lower in the relaxation-time approximation.", "Our own correction for the longest sound waves, which phono3py's mesh samples poorly, gives 15% of the conductivity.", "Tunnelling isn't calculated again for the mean values without four-phonon scattering, with one isotope of each element and in grains, but is held at 0.09 W/(m K).", "By the fitted force constants, the lowest optical mode at Γ is 39 cm⁻¹, moving the atoms mostly along b, with 62% of its kinetic energy on Cd and 32% on Se; and the lowest mode of the waves that double the cell, at q = (0, 0, 1/2), is 32 cm⁻¹, with 62% of its kinetic energy on Cd and 33% on Se. Under 40 cm⁻¹ the fit can be off by tens of cm⁻¹, and can hide a weak instability.", "A separate calculation of its harmonic spectrum, by frozen waves, found no imaginary mode at its own wavevectors."]}, "run_times": {"this_property": ["Drawing of randomly displaced supercells: 2 s on 4 vCPUs (AMD EPYC).", "r²SCAN+rVV10 single point, 122 runs: from 9 s (36 atoms, 2×2×2 k-mesh) to 56 s (60 atoms, 12 k-points) on 16 vCPUs (AMD EPYC), summing to 52 min.", "r²SCAN DFPT permittivity and Born charges with their ground state (12 atoms, 60 k-points, 5×5×5 k-mesh for the density and further k-points of its own for the field's response): 70 s on 16 vCPUs (AMD EPYC).", "phono3py and FourPhonon, phonon Boltzmann transport with three-phonon scattering and randomly sampled four-phonon processes, after a fit of force constants to given forces (12 atoms, 810 three-phonon q-points): 4.0 min on 16 vCPUs (AMD EPYC).", "Together these used 15 vCPU-hours."]}}